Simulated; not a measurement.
{"formula": "NiPt2", "space_group": "C2/m", "property": "plasma frequency and Fermi velocity", "method": {"name": "r²SCAN", "program": "The DFT code and BoltzTraP2 26.3.1", "known_error": "In our tests on 28 metals, its plasma frequencies missed the measured ones by 13% in the median and were mostly too high, most of all in the magnets Fe and FeSn, at 1.7 and 2.6 times the measured."}, "notes": ["BoltzTraP2 interpolated the bands from 7531 irreducible k-points. The sums over the Fermi surface are at 300 K, without spin–orbit coupling. The plasma frequency is Drude's, unscreened. All electrons are taken to have one mean free path λ, which isn't calculated. Correlations that make electrons heavier are left out.", "These are the figures of the magnetic order that is given, and can change much with that order.", "The remaining notes are on the crystal's structure and ground state.", "r²SCAN can give a metal moments that are too large, or that the real one lacks, and can choose the wrong order."], "caution": "The crystal's structure or ground state is in some doubt; see the notes after the results.", "structure": {"cell": {"a": 9.029, "b": 2.742, "c": 7.485, "beta": 114.91}, "sites": [["Ni", "4i", 0.1736, 0, 0.0906], ["Pt", "4i", 0.169, 0, 0.5914], ["Pt", "4i", 0.4901, 0, 0.221]], "relaxed_in": "r²SCAN", "starting_structure": "a calculated one from the Alexandria database"}, "values": {"plasma_frequency_eV": 4.64, "rms_fermi_velocity_1e5_m_per_s": 3.93, "resistivity_times_mean_free_path_1e-16_ohm_m2": 10.4, "lowest_plasma_frequency_eV": 2.85, "highest_plasma_frequency_eV": 6.39, "resistivity_times_mean_free_path_along_best_axis_1e-16_ohm_m2": 5.99, "resistivity_times_mean_free_path_along_worst_axis_1e-16_ohm_m2": 22.6}, "ground_state": {"method": "r²SCAN", "program": "dft", "energy_above_hull_meV_per_atom": 30, "magnetic_order": "antiferromagnetic", "kind_of_order_is_decided_in_this_method": false}, "notes_on_the_results": {"notes": ["The plasma frequency is 6.39 eV along b, 3.94 at 12° from a and 2.85 at 12° from the normal to the ab plane, with a root mean square of 4.64. On their own k-mesh, these sums have 0.75 states per eV and atom at the Fermi level.", "The resistivity times λ is 5.99 × 10⁻¹⁶ Ω m² along b, 12.8 at 9° from a and 22.6 at 9° from the normal to the ab plane, with a harmonic mean of 10.4.", "The remaining notes are on the crystal's structure and ground state.", "The crystal lies 30 meV per atom above another structure of this formula, one from Alexandria in space group I4/mmm.", "The magnetic order is undecided, since the lowest states are too close to rank with confidence."]}, "run_times": {"this_property": ["r²SCAN single point with band energies, 37 runs (12 atoms, 540 k-points, spin-polarised): from 34 s (bands at 132 k-points) to 76 s (bands at 359 k-points) on 16 vCPUs, summing to 34 min.", "BoltzTraP2, band interpolation and Boltzmann transport, 4 runs (12 atoms, 32 bands): from 6 s (132 irreducible k-points) to 34 s (2,378 irreducible k-points) on 4 vCPUs (Intel Xeon), summing to 60 s.", "BoltzTraP2, band interpolation and Boltzmann transport (12 atoms, 32 bands, 7,531 irreducible k-points): 2.9 min on 32 vCPUs (AMD EPYC).", "Together these used 11 vCPU-hours."]}}